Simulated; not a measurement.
{"formula": "Cs2KTaPo4", "space_group": "I-42m", "property": "electric field gradients and quadrupole couplings", "method": {"name": "r²SCAN+rVV10", "program": "dft", "known_error": "In our tests on 74 crystals, 83 quadrupole couplings of various elements lay typically 10% from the measured ones, and within 25% four times in five, though small ones can be far off."}, "notes": ["The gradients are for atoms at rest. Vzz is the tensor's principal value of largest size. A coupling is the size of eQVzz/h, for the isotope's tabulated quadrupole moment Q (Stone, IAEA, INDC(NDS)-0833, 2021).", "Spin–orbit coupling is left out, which can move the gradients at and beside Ta and Po. In our tests it moved some heavy elements' by next to nothing, and Bi's in Bi₂Se₃ by over half.", "We haven't compared a gradient at Po with measurement, so the known error doesn't cover it.", "The remaining notes are on the crystal's structure and ground state.", "One compound that might be among its lowest competing phases, Ta₂₁Po₁₃ (structure by analogy, space group P6mm, with 136 atoms in its primitive cell), went uncalculated, so the energy above the hull may be too low.", "Nearly all the compounds of Po from which the hull is built are copies of like elements' compounds, so a missing competing phase is likelier than usual.", "Without spin–orbit coupling, the gap in r²SCAN+rVV10 of a compound of Pb, Bi or Po can be far wider than the real one, as it is in PbTe and Bi₂Te₃.", "With spin–orbit coupling a gap in r²SCAN+rVV10 is usually too narrow, so it needn't be nearer the real one than the gap without."], "structure": {"cell": {"a": 9.271, "c": 8.53}, "sites": [["Cs", "4c", 0, 0.5, 0], ["K", "2a", 0, 0, 0], ["Ta", "2b", 0, 0, 0.5], ["Po", "8i", 0.1688, 0.1688, 0.3166]], "relaxed_in": "r²SCAN+rVV10", "starting_structure": "a guess, made by putting other elements into another crystal's structure, with its cell estimated from like compounds, by learned potentials and a fit to DFT's volumes"}, "values": {"sites": {"Cs": {"Vzz_1e21_V_per_m2": -8.79, "asymmetry": 0.55, "isotope": "133Cs", "quadrupole_coupling_size_MHz": 0.729, "highest_NQR_line_MHz": 0.151}, "K": {"Vzz_1e21_V_per_m2": -2.08, "asymmetry": 0.0, "Vzz_axis": "along c", "isotope": "39K", "quadrupole_coupling_size_MHz": 3.04, "highest_NQR_line_MHz": 1.52}, "Ta": {"Vzz_1e21_V_per_m2": 0.121, "asymmetry": 0.0, "isotope": "181Ta", "quadrupole_coupling_size_MHz": 9.27, "highest_NQR_line_MHz": 1.99}, "Po": {"Vzz_1e21_V_per_m2": 8.97, "asymmetry": 0.15}}}, "ground_state": {"method": "r²SCAN+rVV10", "program": "dft", "energy_above_hull_meV_per_atom": 20, "magnetic_order": "none"}, "run_times": {"this_property": ["r²SCAN+rVV10 single point with electric field gradients (8 atoms, 5×5×5 k-mesh): 40 s on 4 vCPUs (Intel Xeon)."]}}